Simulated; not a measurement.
{"formula": "Rb3ScU2Se6", "space_group": "C2/m", "property": "refractive index and optical absorption", "method": {"name": "r²SCAN+rVV10 by independent particles, moved to HSE06's gap, without excitons, local fields, phonons or spin–orbit coupling", "program": "dft"}, "notes": ["Coordinates of k are in the reciprocal axes of the conventional cell.", "The remaining notes are on the crystal's structure and ground state.", "A partly filled 5f shell has several states in r²SCAN, and a calculation can end in one that is up to 0.1 eV per atom above the lowest, with another gap and another ranking of the magnetic orders.", "The ground state's moments on uranium are the spins alone, without the orbital moments that spin–orbit coupling brings. The real moments on uranium, and their order, may be quite different, or they may vanish.", "r²SCAN puts the filled 5f levels of uranium too high and the empty ones too low, so the real gap may be much wider than r²SCAN's.", "r²SCAN+rVV10 can choose the wrong magnetic order, or give one to a crystal that really has none."], "caution": "Some of these results are doubtful; see the notes after them.", "values": {"refractive_index_at_589_nm": null, "onset_of_direct_absorption_at_1_per_μm_eV": null}, "structure": {"cell": {"a": 7.309, "b": 12.651, "c": 8.27, "beta": 107.16}, "sites": [["Rb", "2a", 0, 0, 0], ["Rb", "4g", 0, 0.3297, 0], ["Sc", "2d", 0, 0.5, 0.5], ["U", "4h", 0, 0.1661, 0.5], ["Se", "4i", 0.2509, 0, 0.6986], ["Se", "8j", 0.2234, 0.3421, 0.6969]], "relaxed_in": "r²SCAN+rVV10", "starting_structure": "a calculated one from the Alexandria database"}, "ground_state": {"method": "r²SCAN+rVV10", "program": "dft", "energy_above_hull_meV_per_atom": 11, "magnetic_order": "ferromagnetic", "kind_of_order_is_decided_in_this_method": false}, "notes_on_the_results": {"notes": ["The unshifted direct gap is under 0.15 eV. The dipoles grow as one over that gap, and a shift doesn't shrink them, so the absorption near the edge can be far too high. So none of the figures in these notes is given as a value.", "Optical spectrum by independent particles, in the DFT code with r²SCAN+rVV10, without excitons, local fields, phonons or spin–orbit coupling. Every transition is moved up by 0.78 eV, which makes the least direct gap 0.90 eV, as in HSE06. That is also its band gap.", "The transition across r²SCAN+rVV10's least direct gap, at the zone-boundary point k = (0, 1, 0), is weak: its Kane energy 2|p|²/m is 0.34 eV, as a mean over polarisations. The first one at that point whose mean Kane energy is 1 eV or more lies 2.63 eV higher. But absorption is strong just above that gap, from transitions at other k-points, so this one doesn't describe the edge, which is given no Kane energy.", "Averaged over polarisations, absorption reaches 1 per μm (10⁴ cm⁻¹) at 0.90 eV, which is at the band gap of 0.90 eV, and 10 per μm at 0.94 eV. At 589 nm (2.10 eV) it is 5.4 per μm.", "The polarisations' onsets lie close together: their spread, from where one reaches 1 per μm to where all do, is 0.03 eV.", "Up to 8 eV, the mean ε₂, smoothed by 0.1 eV, has peaks of 8.4 at 1.1 eV, 6.5 at 4.2 eV and 6.1 at 5.2 eV.", "With the ions held, the mean permittivity is 8.62 in the static limit, for a long-wave index of 2.94 and a birefringence of 0.937. At 589 nm the mean refractive index is 1.82 (1.53 along b, 1.56 along a and 2.29 perpendicular to the ab plane), with a birefringence of 0.766. That photon's energy lies above the direct gap, so the index there is the real part of a complex one, and can change fast with the wavelength. The mean index rises by 0.7300 from 656 to 486 nm, for an Abbe number of 1.1, which doesn't count, since the crystal absorbs at or near those wavelengths.", "Sunlight (AM1.5G) offers 52.1 mA/cm² above the band gap of 0.90 eV, of which a film 500 nm thick on a mirror, with no reflection at its front, absorbs 51.7. With only the radiative loss of a perfect absorber with that gap, the film's efficiency would be 29.2%.", "The shift exceeds the gap that it corrects, so the strength of the absorption near the edge is uncertain. In a magnet one shift for all transitions is crude, and those within an ion's own shell, which colour many such crystals, are missing. Its magnetic order, with its orbitals, has less symmetry than the given structure, and so adds to any difference between polarisations. Domains, or warmth, would average that part out. With uranium, spin–orbit coupling could lower the edge by anything from almost nothing to about 1.2 eV, and no value from this spectrum is corrected for that. If p, d or f levels of uranium form a band edge, spin–orbit coupling mixes them, which can brighten a weak or forbidden transition, though not one that parity forbids. r²SCAN+rVV10 misplaces the f levels of uranium, so the transitions from or to them are unreliable.", "The remaining notes are on the crystal's structure and ground state.", "The magnetic order is undecided, since an order that lay near or below parallel spins in rougher runs has no final run on this structure."], "on_the_method": {"known_error": "Our tests don't cover a spectrum that fails its checks."}}, "run_times": {"this_property": ["HSE06 single point with band energies, 3 runs (12 atoms, 3×3×3 k-mesh, spin-polarised): from 24 min (bands at 8 k-points) to 50 min (bands at 7 k-points) on 16 vCPUs, summing to 1.7 h.", "PBEsol+U single point, 2 runs (12 atoms, 8 k-points, spin-polarised): 20 s to 8.6 min each on 4 vCPUs (Intel Xeon).", "PBEsol+U search for the lowest filling of the orbitals (12 atoms, 8 k-points, spin-polarised, light settings): 4.7 min on 4 vCPUs (Intel Xeon).", "r²SCAN+rVV10 single point with independent-particle optics, with its SCF unconverged (12 atoms, 120 k-points, 94 empty bands, spin-polarised): 2.9 min on 16 vCPUs (AMD EPYC).", "r²SCAN+rVV10 single point with independent-particle optics (12 atoms, 120 k-points, 94 empty bands, k·p interpolation between the k-points, spin-polarised): 46 min on 32 vCPUs (Intel Xeon).", "r²SCAN+rVV10 single point with independent-particle optics (12 atoms, 120 k-points, 1 k-point for the optics, 46 empty bands, spin-polarised): 6.6 min on 16 vCPUs (AMD EPYC).", "Together these used 55 vCPU-hours."]}}